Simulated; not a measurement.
{"formula": "Rb4LaCe3Te8", "space_group": "R-3m", "property": "magnetic ordering temperature, exchange couplings and magnons", "method": {"name": "r²SCAN linear response, with a classical Monte Carlo", "program": "The DFT code and UppASD 6.0.2", "known_error": "Our tests had too few crystals with such spins to give its error."}, "notes": ["These values belong to the calculated collinear order, which may well not be the real one, and another order would have others.", "The spins are turned slightly, with all the electrons free to relax, and the energy is mapped on E = −Σ J e·e over pairs of unit vectors, so a positive J favours parallel spins.", "The response is on a k-mesh of 27 points, with 172 empty bands and a smearing of 0.05 eV.", "The Curie–Weiss temperature is much rougher than an ordering temperature, and can have the wrong sign where couplings compete.", "With the same couplings, quantum spins S would have mean-field and Curie–Weiss temperatures (S + 1)/S times as large as these classical ones.", "The remaining notes are on the crystal's structure and ground state.", "r²SCAN leaves the 4f electron of trivalent Ce at the Fermi level, which can make an insulator a metal. A partly filled 4f shell has several states in r²SCAN, and a calculation can end in one that is up to 0.1 eV per atom above the lowest.", "r²SCAN+rVV10 can choose the wrong magnetic order, or give one to a crystal that really has none."], "caution": "Some of these results are doubtful; see the notes after them.", "structure": {"cell": {"a": 9.363, "c": 25.235}, "sites": [["Rb", "3a", 0, 0, 0], ["Rb", "9e", 0.5, 0, 0], ["La", "3b", 0, 0, 0.5], ["Ce", "9d", 0.5, 0, 0.5], ["Te", "6c", 0, 0, 0.2359], ["Te", "18h", 0.1656, 0.8344, 0.0971]], "relaxed_in": "r²SCAN+rVV10", "starting_structure": "a calculated one from the Alexandria database"}, "values": {"curie_temperature_K": null}, "ground_state": {"method": "r²SCAN+rVV10", "program": "dft", "energy_above_hull_meV_per_atom": 0, "magnetic_order": "ferrimagnetic", "kind_of_order_is_decided_in_this_method": false}, "notes_on_the_results": {"notes": ["Because of the f moments of Ce, none of the figures below is given as a value.", "In this calculation it is an insulator. Its spins are Ce 1.00 μB, with what they induce around them. Spin–orbit coupling is left out, and the functional describes the f moments of Ce badly, so what follows may be far from the truth.", "The chief couplings in meV, each with the first atom's number of such neighbours and how their spins lie: Ce–Ce −0.27 (4 at 4.68 Å, 67% opposed), +0.01 (4 at 8.11 Å, 67% opposed), −0.03 (6 at 9.36 Å, parallel).", "All of one atom's couplings add up to: Ce +0.20 meV. In such a sum each counts as positive where it favours this order. The model fades them out between 7 and 14 Å, and each sum is of the faded ones, though the chief couplings are given whole. Pairs that the crystal's symmetry relates have different couplings in this order, which no Heisenberg model on a rigid lattice would give. The couplings are therefore averaged, and then add up to: Ce +0.17 meV. In the model, parallel spins lie 0.67 meV per spin above this order, with the structure held.", "Cooled in UppASD, the model ends in a spiral or canted state, 0.25 meV per spin below this order. That gain is 74.0% of the cooled state's energy. In that state the Ce–Ce pairs at 4.68 Å that are parallel in this order have a mean cosine of −0.50, and the Ce–Ce pairs at 4.68 Å that are opposed in this order have a mean cosine of −0.50. That is for the averaged couplings. With those that were calculated, a small turn lowers this order's energy markedly, so a canted state or another order may lie lower.", "In a classical Monte Carlo (UppASD) the cooled state orders at 0.58 K, against 2.6 K in mean field. That state isn't the collinear order that was calculated. Couplings from small turns may not hold so far from the calculated order, so they suggest only that turning some spins would lower it. In one direction its order has next to no stiffness, since its layers or chains are hardly coupled or since couplings cancel, and a lone layer or chain of such spins never quite orders. So the Monte Carlo's figure is only an estimate: the temperature at which the order spreads across the finite sample that was simulated, or across one of its layers. Whether and where the real crystal orders would depend on its anisotropy and on quantum fluctuations, which are left out. The Curie–Weiss temperature is −4.5 K for these classical spins. In a ferrimagnet the Curie–Weiss temperature describes only the susceptibility far above the transition, and says little about the transition itself.", "In our tests this response put near neighbours' couplings up to about 4 meV too far in favour of the order that it started from. With couplings as weak as these, that can decide whether the order is stable, and raise its temperature and its magnons' energies and speeds.", "The remaining notes are on the crystal's structure and ground state.", "The magnetic order is undecided, since the lowest states are too close to rank with confidence.", "The magnetic order is in doubt, since the runs that ranked the orders may have filled the orbitals differently.", "Beside the open 4f shell of trivalent Ce, the gap in r²SCAN+rVV10 usually opens at the 4f levels, and one of this size was typically a third of HSE06's in our tests."]}, "run_times": {"this_property": ["r²SCAN single point (16 atoms, 3×3×3 k-mesh, spin-polarised, light settings): 34 s on 16 vCPUs (Intel Xeon).", "r²SCAN single point with exchange couplings (16 atoms, 3×3×3 k-mesh, spin-polarised): 7.3 min on 32 vCPUs (Intel Xeon).", "UppASD, classical Heisenberg Monte Carlo temperature scan with the model's ground state (3 spins and 81 couplings per cell, supercells of some thousands of spins): 78 s on 16 vCPUs (AMD EPYC).", "Together these used 4.4 vCPU-hours."]}}